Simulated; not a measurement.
{"layers_of": "CH3C", "formula": "C2H3", "series": "Only the coverage changes.", "face": "Ru(10-11)", "about": "Part of a network of reactions for the thermal atomic layer deposition of Ru on itself. The slab was cut from the crystal at rev-vdW-DF2's lattice (a = 2.711, c = 4.276 Å), and is 6.5 Å thick, with its lowest 50% of atoms held. In rev-vdW-DF2 its surface energy is 10% above that of the lowest face that was tried, (0001). In rev-vdW-DF2's tests of this slab with Cl, CO and an adatom, a finer k-mesh than the energies' moved an energy of adsorption by up to 0.02 eV (1.0%), a wider cell (where the site was the same) by 0.008 eV (0.4%), and more held layers by 0.09 eV (4.8%), where the percentages are of those energies' mean size.", "method": "Plane-wave PAW DFT in our DFT code. rev-vdW-DF2 made the structures and vibrations, from starts that learned potentials proposed, and r²SCAN+rVV10, optB88-vdW and RPBE are single points on those structures. optB88-vdW is close kin to rev-vdW-DF2, so their agreement shows little. RPBE has no dispersion, so it binds large fragments too weakly, to the slab and to each other. A star marks what is adsorbed. Energies are electronic, with no zero-point energy unless they say so. PET-MAD ran with D3 dispersion. The slab is Ru56, with its lowest 28 atoms held, in a cell of 0.93 nm² by 22.5 Å, with a dipole correction. Its k-mesh is 2×2 shifted for structures and 3×3 for energies, which are extrapolated from a Gaussian smearing of 0.2 eV. Each energy had a search for lower electronic states. rev-vdW-DF2's also tested for a magnet, and the other methods have spin only where it found one. Each layer is the lowest that was found with every copy whole and touching the slab, and with no atom of the slab over about 1.8 Å from its site. It has to repeat with the cell, so an order that doesn't fit is missed. Copies may not come within bonding distance, of about 1.25 single bonds, except by metal, Si or B atoms, or as bare P. Nothing here tests a layer against breaking up, or against a compound of the film.", "known_errors": ["Against 9 binding energies of H, O and small molecules on Ru, Rh and Ir, derived from measurements, the mean absolute error was 0.33 eV (29% of the mean size) in rev-vdW-DF2, 0.49 (43%) in r²SCAN+rVV10, 0.33 (29%) in optB88-vdW and 0.29 (25%) in RPBE. In rev-vdW-DF2, all of them were too strong. RPBE's error is mostly that of NH₃ and two alkanes, which it binds too weakly or not at all. In rev-vdW-DF2, 7 differences between them of over 0.2 eV (0.61 on average) were 25% off, and 100% had the right sign. So rev-vdW-DF2 missed our pass mark (0.2 eV and 25%, with differences under 50% off and 85% right in sign). Trends between faces are barely tested. No measured case had a halogen, a precursor or a large ligand, or was on Mo or a compound.", "Against the 7 densest layers seen in vacuum on Ru and Rh, the mean absolute error was 0.10 of a layer (17% of the mean size) in rev-vdW-DF2, 0.14 (23%) in r²SCAN+rVV10, 0.10 (17%) in optB88-vdW and 0.08 (14%) in RPBE. Ours end where one more molecule binds by under 30 kT, partly at assumed temperatures, and Cl's and Br's were 56% and 31% too dense in rev-vdW-DF2, though slow sticking may limit the measured ones. Against 2 measured falls of binding with coverage on Ru, the mean absolute error was 0.18 eV (41% of the mean size) in rev-vdW-DF2, 0.15 (34%) in r²SCAN+rVV10, 0.18 (40%) in optB88-vdW and 0.07 (16%) in RPBE. So rev-vdW-DF2 met our pass mark (20% in the layers, and 0.2 eV and 50% in the falls). No measured case was of a large ligand, or on Mo or a compound.", "For 42 random fragments and faces, a search twice as long from another seed differed by 0.010 eV a copy on average over 216 counts (4% of their mean change with coverage), and 0.24 at worst, where no atom of the slab had moved by over 0.8 Å. Where one had, it was 0.037 eV a copy on average over 69 counts (11% of their mean change with coverage), and 0.23 at worst.", "In 54 random cases with no spin in the narrower cells, VASP's r²SCAN+rVV10 gave the changes in a copy's mean energy with coverage within 0.011 eV of this program's on average (2.4% of their mean size), and 0.05 eV at worst."], "search": "At each count the learned potential PET-MAD began 64 to 96 relaxations, of ordered and random arrangements and of changes to the lowest. Another learned potential also ranked the lowest, with short anneals. DFT relaxed up to 4 of each count, and a lower one may exist.", "reaction": "2 CH4(g) → CH3C* + 2.5 H2(g)", "how_to_read": "A further copy's energy is the mean for those added since the row before. Structures have z from the clean slab's highest atom, and leave out H. Distances between copies leave out H. Only the last listed copy vibrates, with everything else still, and it needn't be a typical one.", "clean_face_in_rev-vdW-DF2": {"sides_Å": [[9.76, 0.0], [-4.88, 9.49]], "repeats_of_its_smallest_cell": 7, "work_function_eV": 5.2, "highest_atoms_Å": "Ru 1.23 8.14 -2.28; Ru 1.23 5.43 -2.28; Ru 6.10 6.79 -2.28; Ru 1.23 2.72 -2.28; Ru 6.10 4.07 -2.28; Ru 1.23 0.01 -2.28; Ru 6.10 1.36 -2.28; Ru 3.48 6.78 -1.94; Ru 3.48 4.07 -1.94; Ru -1.40 5.43 -1.94; Ru 3.48 1.36 -1.94; Ru -1.40 2.72 -1.94; Ru -1.40 8.14 -1.94; Ru 8.35 0.00 -1.94; Ru 0.13 6.78 -0.28; Ru 0.13 4.07 -0.28; Ru 5.01 5.43 -0.28; Ru 0.13 1.36 -0.29; Ru 5.01 2.72 -0.28; Ru 5.01 8.14 -0.29; Ru 5.01 0.01 -0.28; Ru 2.35 8.14 0.00; Ru 2.35 5.43 0.00; Ru -2.53 6.78 0.00; Ru 2.35 2.72 0.00; Ru 7.22 4.07 0.00; Ru 2.35 0.01 0.00; Ru 7.22 1.36 0.00"}, "layers": [{"copies": 1, "per_nm²": 1.1, "each_further_copy_eV": {"rev-vdW-DF2": 0.43, "r²SCAN+rVV10": 0.49, "optB88-vdW": 0.52, "RPBE": 1.2, "range": "0.77 eV, 117% of their mean size (0.09 eV without RPBE)", "signs": "agree"}, "in_rev-vdW-DF2": {"copies_by_their_bonds": {"C to 4 Ru": 1}, "bonds_to_the_slab_Å": {"C–Ru": "2.12 to 2.17"}, "mean_bader_charge_e": -0.51, "work_function_eV": 4.84, "largest_move_of_a_slab_atom_Å": 0.06, "the_last_copy's_wavenumbers_cm-1": "71 137 145 330 398 400 949 957 994 1330 1388 1399 2890 2946 2974", "structure_Å": "C 3.72 6.78 0.90; C 3.75 6.77 2.42"}}, {"copies": 3, "per_nm²": 3.2, "each_further_copy_eV": {"rev-vdW-DF2": 0.51, "r²SCAN+rVV10": 0.58, "optB88-vdW": 0.59, "RPBE": 1.29, "range": "0.78 eV, 105% of their mean size (0.08 eV without RPBE)", "signs": "agree"}, "mean_of_all_copies_eV": {"rev-vdW-DF2": 0.48, "r²SCAN+rVV10": 0.55, "optB88-vdW": 0.57, "RPBE": 1.26}, "in_rev-vdW-DF2": {"copies_by_their_bonds": {"C to 4 Ru": 3}, "bonds_to_the_slab_Å": {"C–Ru": "2.11 to 2.18"}, "to_the_nearest_other_copy_Å": "5.05 to 5.40", "mean_bader_charge_e": -0.54, "work_function_eV": 4.31, "largest_move_of_a_slab_atom_Å": 0.07, "the_last_copy's_wavenumbers_cm-1": "72 132 142 334 376 406 950 956 999 1324 1389 1399 2881 2938 2965", "structure_Å": "C 3.71 1.35 0.91; C 3.75 1.38 2.42; C 3.69 6.78 0.91; C 3.72 6.78 2.43; C -1.17 2.72 0.90; C -1.13 2.70 2.42"}}, {"copies": 4, "per_nm²": 4.3, "each_further_copy_eV": {"rev-vdW-DF2": 0.85, "r²SCAN+rVV10": 0.96, "optB88-vdW": 0.91, "RPBE": 1.73, "range": "0.88 eV, 79% of their mean size (0.11 eV without RPBE)", "signs": "agree"}, "mean_of_all_copies_eV": {"rev-vdW-DF2": 0.57, "r²SCAN+rVV10": 0.65, "optB88-vdW": 0.65, "RPBE": 1.37}, "in_rev-vdW-DF2": {"copies_by_their_bonds": {"C to 4 Ru": 4}, "bonds_to_the_slab_Å": {"C–Ru": "2.08 to 2.21"}, "to_the_nearest_other_copy_Å": "2.97 to 4.95", "mean_bader_charge_e": -0.53, "work_function_eV": 4.12, "largest_move_of_a_slab_atom_Å": 0.14, "the_last_copy's_wavenumbers_cm-1": "74 136 144 335 375 404 952 957 999 1323 1391 1400 2881 2934 2962", "structure_Å": "C -1.15 8.00 0.94; C -1.04 7.86 2.45; C 3.70 6.77 0.90; C 3.74 6.79 2.42; C 3.73 1.49 0.94; C 3.79 1.64 2.45; C -1.18 2.72 0.90; C -1.13 2.70 2.42"}}, {"copies": 5, "per_nm²": 5.4, "each_further_copy_eV": {"rev-vdW-DF2": 0.97, "r²SCAN+rVV10": 1.1, "optB88-vdW": 0.99, "RPBE": 1.91, "range": "0.94 eV, 76% of their mean size (0.13 eV without RPBE)", "signs": "agree"}, "mean_of_all_copies_eV": {"rev-vdW-DF2": 0.65, "r²SCAN+rVV10": 0.74, "optB88-vdW": 0.72, "RPBE": 1.48}, "in_rev-vdW-DF2": {"copies_by_their_bonds": {"C to 4 Ru": 4, "C to 3 Ru": 1}, "bonds_to_the_slab_Å": {"C–Ru": "2.03 to 2.23"}, "to_the_nearest_other_copy_Å": "3.01 to 3.34", "mean_bader_charge_e": -0.51, "work_function_eV": 3.99, "largest_move_of_a_slab_atom_Å": 0.16, "the_last_copy_is_bonded": "C to 4 Ru", "the_last_copy's_wavenumbers_cm-1": "138 161 197 327 381 400 949 958 1005 1321 1392 1398 2876 2926 2959", "structure_Å": "C 3.75 1.21 0.96; C 3.83 0.99 2.46; C 0.72 2.71 1.23; C 0.55 2.71 2.71; C -1.20 5.44 0.92; C -1.26 5.56 2.43; C 3.77 4.22 0.97; C 3.97 4.40 2.46; C 3.69 9.47 0.92; C 3.62 9.35 2.43"}}, {"copies": 6, "per_nm²": 6.5, "each_further_copy_eV": {"rev-vdW-DF2": 1.0, "r²SCAN+rVV10": 1.18, "optB88-vdW": 1.02, "RPBE": 1.86, "range": "0.86 eV, 68% of their mean size (0.18 eV without RPBE)", "signs": "agree"}, "mean_of_all_copies_eV": {"rev-vdW-DF2": 0.71, "r²SCAN+rVV10": 0.82, "optB88-vdW": 0.77, "RPBE": 1.54}, "in_rev-vdW-DF2": {"copies_by_their_bonds": {"C to 4 Ru": 4, "C to 3 Ru": 2}, "bonds_to_the_slab_Å": {"C–Ru": "2.01 to 2.22"}, "to_the_nearest_other_copy_Å": "2.94 to 3.09", "mean_bader_charge_e": -0.49, "work_function_eV": 3.89, "largest_move_of_a_slab_atom_Å": 0.14, "the_last_copy_is_bonded": "C to 3 Ru", "the_last_copy's_wavenumbers_cm-1": "156 161 240 345 374 424 946 952 1110 1318 1400 1406 2902 2956 2975", "structure_Å": "C 3.70 4.13 0.93; C 3.67 4.45 2.41; C 3.70 9.43 0.93; C 3.67 9.11 2.41; C -1.11 5.31 0.98; C -0.91 5.19 2.48; C 6.40 2.68 1.33; C 6.34 2.62 2.83; C -1.11 8.25 0.98; C -0.92 8.37 2.48; C 1.52 1.39 1.33; C 1.47 1.44 2.83"}}, {"copies": 7, "per_nm²": 7.6, "each_further_copy_eV": {"rev-vdW-DF2": 1.17, "r²SCAN+rVV10": 1.29, "optB88-vdW": 1.21, "RPBE": 2.25, "range": "1.08 eV, 73% of their mean size (0.12 eV without RPBE)", "signs": "agree"}, "mean_of_all_copies_eV": {"rev-vdW-DF2": 0.78, "r²SCAN+rVV10": 0.88, "optB88-vdW": 0.83, "RPBE": 1.65}, "in_rev-vdW-DF2": {"copies_by_their_bonds": {"C to 4 Ru": 4, "C to 3 Ru": 3}, "bonds_to_the_slab_Å": {"C–Ru": "2.01 to 2.24"}, "to_the_nearest_other_copy_Å": "2.98 to 3.26", "mean_bader_charge_e": -0.48, "work_function_eV": 3.81, "largest_move_of_a_slab_atom_Å": 0.16, "the_last_copy_is_bonded": "C to 3 Ru", "the_last_copy's_wavenumbers_cm-1": "150 167 273 357 386 417 939 950 1113 1316 1398 1408 2902 2953 2974", "structure_Å": "C 8.68 0.13 1.01; C 8.95 0.27 2.49; C -1.21 5.47 0.95; C -1.44 5.69 2.43; C 3.66 1.31 0.95; C 3.44 1.10 2.43; C 6.40 2.72 1.33; C 6.34 2.73 2.83; C 0.73 8.13 1.25; C 0.69 8.14 2.73; C 3.79 6.64 1.01; C 4.08 6.52 2.49; C 1.52 4.07 1.34; C 1.46 4.05 2.83"}}, {"copies": 8, "per_nm²": 8.6, "each_further_copy_eV": {"rev-vdW-DF2": 1.35, "r²SCAN+rVV10": 1.42, "optB88-vdW": 1.39, "RPBE": 2.6, "range": "1.25 eV, 74% of their mean size (0.07 eV without RPBE)", "signs": "agree"}, "mean_of_all_copies_eV": {"rev-vdW-DF2": 0.85, "r²SCAN+rVV10": 0.95, "optB88-vdW": 0.9, "RPBE": 1.76}, "in_rev-vdW-DF2": {"copies_by_their_bonds": {"C to 4 Ru": 4, "C to 3 Ru": 4}, "bonds_to_the_slab_Å": {"C–Ru": "2.01 to 2.21"}, "to_the_nearest_other_copy_Å": "2.99 to 3.19", "mean_bader_charge_e": -0.48, "work_function_eV": 3.71, "largest_move_of_a_slab_atom_Å": 0.26, "the_last_copy_is_bonded": "C to 3 Ru", "the_last_copy's_wavenumbers_cm-1": "86 241 246 368 390 419 936 943 1112 1317 1402 1403 2924 2972 2988", "structure_Å": "C 8.65 0.01 1.01; C 8.71 -0.05 2.51; C 0.74 8.11 1.23; C 0.77 8.09 2.72; C -1.11 5.41 1.01; C -1.04 5.49 2.52; C 0.70 2.71 1.22; C 0.53 2.72 2.70; C 3.69 1.22 0.98; C 3.47 0.94 2.45; C 3.69 4.21 0.98; C 3.47 4.47 2.45; C 5.62 6.81 1.23; C 5.64 6.83 2.72; C 6.45 2.71 1.39; C 6.38 2.70 2.88"}}, {"copies": 9, "per_nm²": 9.7, "each_further_copy_eV": {"rev-vdW-DF2": 2.62, "r²SCAN+rVV10": 2.72, "optB88-vdW": 2.71, "RPBE": 3.96, "range": "1.34 eV, 45% of their mean size (0.10 eV without RPBE)", "signs": "agree"}, "mean_of_all_copies_eV": {"rev-vdW-DF2": 1.04, "r²SCAN+rVV10": 1.15, "optB88-vdW": 1.1, "RPBE": 2.01}, "in_rev-vdW-DF2": {"copies_by_their_bonds": {"C to 3 Ru": 5, "C to 4 Ru": 3, "C to 1 Ru; C to 4 Ru": 1}, "bonds_to_the_slab_Å": {"C–Ru": "1.96 to 2.45"}, "to_the_nearest_other_copy_Å": "2.71 to 3.09", "mean_bader_charge_e": -0.45, "work_function_eV": 3.57, "largest_move_of_a_slab_atom_Å": 0.24, "the_last_copy_is_bonded": "C to 3 Ru", "the_last_copy's_wavenumbers_cm-1": "236 331 406 450 490 536 947 968 1144 1319 1419 1450 2968 3023 3069", "structure_Å": "C -1.16 2.73 1.01; C -1.14 2.90 2.50; C 3.72 1.46 1.05; C 3.71 1.33 2.55; C 0.70 0.03 1.20; C 0.47 0.12 2.66; C 3.99 6.79 1.05; C 4.11 6.80 2.55; C 5.62 4.08 1.21; C 5.62 4.11 2.70; C -1.27 7.99 0.93; C -1.86 7.48 2.22; C 6.52 0.12 1.42; C 6.52 0.29 2.91; C 1.63 3.96 1.38; C 1.73 3.82 2.86; C 1.29 6.75 1.39; C 0.97 6.70 2.83"}}, {"copies": 10, "per_nm²": 10.8, "each_further_copy_eV": {"rev-vdW-DF2": 2.85, "r²SCAN+rVV10": 2.96, "optB88-vdW": 2.93, "RPBE": 4.24, "range": "1.39 eV, 43% of their mean size (0.11 eV without RPBE)", "signs": "agree"}, "mean_of_all_copies_eV": {"rev-vdW-DF2": 1.22, "r²SCAN+rVV10": 1.33, "optB88-vdW": 1.29, "RPBE": 2.23}, "in_rev-vdW-DF2": {"copies_by_their_bonds": {"C to 3 Ru": 6, "C to 4 Ru": 4}, "bonds_to_the_slab_Å": {"C–Ru": "1.97 to 2.21"}, "to_the_nearest_other_copy_Å": "2.78 to 2.84", "mean_bader_charge_e": -0.44, "work_function_eV": 3.52, "largest_move_of_a_slab_atom_Å": 0.28, "the_last_copy_is_bonded": "C to 3 Ru", "the_last_copy's_wavenumbers_cm-1": "222 248 320 427 460 517 934 951 1102 1330 1400 1432 2931 3061 3084", "structure_Å": "C 1.59 1.24 1.38; C 1.59 1.14 2.86; C 5.51 4.06 1.22; C 5.13 4.07 2.66; C -1.21 2.67 1.09; C -1.24 2.66 2.59; C -1.21 5.46 1.09; C -1.23 5.47 2.59; C 5.60 1.26 1.21; C 5.58 1.20 2.70; C -1.16 8.30 1.00; C -1.22 8.47 2.49; C 5.60 6.87 1.21; C 5.59 6.94 2.70; C 3.71 9.32 1.00; C 3.66 9.14 2.49; C 1.58 6.90 1.38; C 1.60 7.00 2.87; C 1.70 4.07 1.42; C 1.93 4.06 2.90"}}, {"copies": 11, "per_nm²": 11.9, "each_further_copy_eV": {"rev-vdW-DF2": 6.24, "r²SCAN+rVV10": 6.44, "optB88-vdW": 6.45, "RPBE": 7.76, "range": "1.52 eV, 23% of their mean size (0.21 eV without RPBE)", "signs": "agree"}, "mean_of_all_copies_eV": {"rev-vdW-DF2": 1.68, "r²SCAN+rVV10": 1.79, "optB88-vdW": 1.76, "RPBE": 2.73}, "in_rev-vdW-DF2": {"copies_by_their_bonds": {"C to 3 Ru": 6, "C to 4 Ru": 5}, "bonds_to_the_slab_Å": {"C–Ru": "1.95 to 2.46"}, "to_the_nearest_other_copy_Å": "2.54 to 2.84", "mean_bader_charge_e": -0.43, "work_function_eV": 3.31, "largest_move_of_a_slab_atom_Å": 0.22, "the_last_copy_is_bonded": "C to 3 Ru", "the_last_copy's_wavenumbers_cm-1": "363 376 443 484 512 635 941 963 1124 1330 1448 1474 2987 3051 3167", "structure_Å": "C 3.63 6.80 1.04; C 3.62 6.83 2.53; C 0.73 8.08 1.19; C 0.69 7.98 2.67; C 3.97 1.12 1.06; C 4.11 0.90 2.53; C 8.53 0.11 0.97; C 8.48 0.14 2.45; C 6.23 5.42 1.43; C 6.13 5.41 2.92; C 6.66 2.61 1.40; C 6.86 2.50 2.89; C -3.14 8.20 1.46; C -3.05 8.34 2.95; C 1.34 4.19 1.40; C 1.31 4.36 2.91; C -1.03 5.49 0.95; C -0.98 5.63 2.42; C 3.86 4.02 1.01; C 3.92 3.69 2.45; C 1.26 1.44 1.35; C 0.98 1.64 2.79"}}], "denser_layers": "The search stopped once further copies bound over 3.5 eV more weakly than a lone one on PET-MAD. Beyond 10 in the cell further copies bind over 3.5 eV more weakly than a lone one in rev-vdW-DF2, so those rows are forced packings. A real layer may saturate well before that.", "whether_the_methods_agree_on_further_copies": {"margin_eV": 0.05, "on_each_member's_sign": {"agree": 10, "disagree": 0}, "on_each_pair's_order": {"agree": 44, "disagree": 1}}, "run_times": ["a search for a fragment's layers with the learned potential PET-MAD (111 atoms): 2,325 s on 16 vCPUs (AMD EPYC).", "anneals by molecular dynamics, and relaxations with a learned potential, and not DFT, 10 runs (61 to 111 atoms): 87 to 144 s each on one shared H100.", "relaxations with a learned potential, and not DFT, 10 runs (61 to 111 atoms): 1 to 3 s each on one shared H100.", "rev-vdW-DF2 relaxation of a slab in our DFT code, 40 runs (56 to 111 atoms): 27 to 372 s each on 16 vCPUs (AMD EPYC, Intel Xeon).", "rev-vdW-DF2 single point on a slab in our DFT code, with a search for lower electronic states, 12 runs (56 to 111 atoms): 19 to 708 s each on 16 vCPUs (AMD EPYC, Intel Xeon).", "r²SCAN+rVV10 single point on a slab in our DFT code, with a search for lower electronic states, 11 runs (56 to 111 atoms): 118 to 442 s each on 16 vCPUs (AMD EPYC, Intel Xeon).", "optB88-vdW single point on a slab in our DFT code, with a search for lower electronic states, 11 runs (56 to 111 atoms): 36 to 172 s each on 16 vCPUs (AMD EPYC, Intel Xeon).", "RPBE single point on a slab in our DFT code, with a search for lower electronic states, 11 runs (56 to 111 atoms): 24 to 132 s each on 16 vCPUs (AMD EPYC, Intel Xeon).", "rev-vdW-DF2 force constants of an adsorbate by finite differences in our DFT code, 10 runs (61 to 111 atoms): 308 to 1,116 s each on 16 vCPUs (AMD EPYC, Intel Xeon)."]}